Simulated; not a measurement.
{"material": "amorphous Y₁O₁.₀₉N₀.₂₇ on 4H-SiC", "family": "amorphous insulators on GaN and silicon carbide", "design": {"channel": "4H-SiC", "host": "Y", "guest": null, "share": 0.3, "nitrogen": 0.2}, "what": "one periodic stack of amorphous Y₁O₁.₀₉N₀.₂₇ and 4H-SiC(0001), with two interfaces", "formula": "Y39C120H24N13O51Si120", "method": "Quenched from the melt with the learned potential PET-MAD, and partly relaxed in r²SCAN with the channel's inner planes held. The barriers use this stack's line-up, HSE06 edges for the channel, and dielectric-dependent PBE0 edges for the vibrating glass. The channel is two mirrored halves, whose backs are capped with hydrogen and face each other across a gap.", "check_against_measurements": {"summary": "Barriers for holes were compared with 18 photoemission values from three groups, mostly of simple oxides on GaN. A change of insulator within one group's values was 0.63 eV off, against 1.03 eV for predicting no change, but among the metal oxides alone it was hardly better than predicting no change. Barriers for electrons failed the same check (1.6 eV off, no better than no change), and oxynitrides, the interface's own dipole and the other properties are unchecked.", "properties": {"barrier for holes": {"bar": "missed, with an error in a change of 0.63 eV, where 0.5 was allowed and predicting no change gives 1.03", "least_change_taken_as_resolved": "0.65 eV"}}, "failed": {"barrier for electrons": "an error in a change of 1.63 eV, against a bar of 0.50 and 1.60 for predicting no change"}}, "known_limit": "Against 12 measured cases on GaN and SiC, ten of this method's conduction edges were within about 0.8 eV, as often high as low. MgO's was about 3 eV too low, and that of an oxide of Al and Ti 1.5 eV too high. So a change in the barrier for electrons between insulators was no better than predicting none.", "caveats": ["By our own rule, a cell is partly crystallised if its cations' strongest Bragg peak is over half a perfect crystal's. Glassy ones have 0.15 to 0.4 of it, and some lie between.", "The hybrid's gaps of these glasses can miss those of real films by about 2 eV either way. Silica's is 9.9 eV against a measured 8.9 (Afanas'ev and Stesmans, 2000), and MgO's barriers on GaN are 2.3 eV for holes and 0.1 for electrons, against a measured 1.2 and 2.8 (Supardan and colleagues, 2019)."], "quench_ps": 13.8, "partly_crystallised": false, "strongest_bragg_peak_of_the_cations": 0.282, "barriers_ev": {"electrons": -0.284, "holes": 0.947}, "r2scan_gap_at_one_k_point_ev": 1.347, "largest_force_left_ev_angstrom": 0.053, "structure_from_learned_potential": {"lattice_angstrom": [[9.228, 5.328, 0.0], [-9.228, 5.328, 0.0], [0.0, 0.0, 45.586]], "sites_fractional": [["Si", 0.0011, 0.5088, 0.6022], ["Si", 0.1672, 0.8405, 0.6002], ["Si", 0.9978, 0.9987, 0.6002], ["Si", 0.1559, 0.3305, 0.6055], ["Si", 0.3336, 0.6682, 0.5982], ["Si", 0.3342, 0.1736, 0.6037], ["Si", 0.5042, 0.5051, 0.6046], ["Si", 0.6668, 0.8372, 0.601], ["Si", 0.4949, 0.9999, 0.6004], ["Si", 0.6699, 0.3336, 0.6027], ["Si", 0.8308, 0.6664, 0.6007], ["Si", 0.8287, 0.1657, 0.6006], ["C", 0.1677, 0.6723, 0.587], ["C", 0.3321, 0.0062, 0.5873], ["C", 0.1652, 0.1694, 0.5887], ["C", 0.3301, 0.4969, 0.5896], ["C", 0.4996, 0.8355, 0.5865], ["C", 0.5015, 0.3371, 0.5889], ["C", 0.6657, 0.6693, 0.5875], ["C", 0.8333, 0.0017, 0.5865], ["C", 0.6629, 0.1645, 0.5868], ["C", 0.8342, 0.5025, 0.5872], ["C", 0.9984, 0.833, 0.5866], ["C", 0.997, 0.3373, 0.5886], ["Si", 0.1667, 0.6674, 0.5456], ["Si", 0.3333, 0.0021, 0.546], ["Si", 0.1669, 0.1679, 0.5469], ["Si", 0.3326, 0.4986, 0.547], ["Si", 0.5, 0.8336, 0.5454], ["Si", 0.5002, 0.3341, 0.5472], ["Si", 0.6661, 0.6665, 0.5463], ["Si", 0.8334, 0.0002, 0.5457], ["Si", 0.6659, 0.1664, 0.546], ["Si", 0.8332, 0.5, 0.5462], ["Si", 0.9996, 0.8331, 0.5457], ["Si", 0.9997, 0.3342, 0.5468], ["C", 0.1667, 0.5, 0.5322], ["C", 0.3333, 0.8333, 0.5322], ["C", 0.1667, 1.0, 0.5322], ["C", 0.3333, 0.3333, 0.5322], ["C", 0.5, 0.6667, 0.5322], ["C", 0.5, 0.1667, 0.5322], ["C", 0.6667, 0.5, 0.5322], ["C", 0.8333, 0.8333, 0.5322], ["C", 0.6667, 1.0, 0.5322], ["C", 0.8333, 0.3333, 0.5322], ["C", 0.0, 0.6667, 0.5322], ["C", 0.0, 0.1667, 0.5322], ["Si", 0.1667, 0.5, 0.4907], ["Si", 0.3333, 0.8333, 0.4907], ["Si", 0.1667, 1.0, 0.4907], ["Si", 0.3333, 0.3333, 0.4907], ["Si", 0.5, 0.6667, 0.4907], ["Si", 0.5, 0.1667, 0.4907], ["Si", 0.6667, 0.5, 0.4907], ["Si", 0.8333, 0.8333, 0.4907], ["Si", 0.6667, 1.0, 0.4907], ["Si", 0.8333, 0.3333, 0.4907], ["Si", 0.0, 0.6667, 0.4907], ["Si", 0.0, 0.1667, 0.4907], ["C", 0.1667, 0.6667, 0.4768], ["C", 0.3333, 0.0, 0.4768], ["C", 0.1667, 0.1667, 0.4768], ["C", 0.3333, 0.5, 0.4768], ["C", 0.5, 0.8333, 0.4768], ["C", 0.5, 0.3333, 0.4768], ["C", 0.6667, 0.6667, 0.4768], ["C", 0.8333, 0.0, 0.4768], ["C", 0.6667, 0.1667, 0.4768], ["C", 0.8333, 0.5, 0.4768], ["C", 0.0, 0.8333, 0.4768], ["C", 0.0, 0.3333, 0.4768], ["Si", 0.1667, 0.6667, 0.4354], ["Si", 0.3333, 0.0, 0.4354], ["Si", 0.1667, 0.1667, 0.4354], ["Si", 0.3333, 0.5, 0.4354], ["Si", 0.5, 0.8333, 0.4354], ["Si", 0.5, 0.3333, 0.4354], ["Si", 0.6667, 0.6667, 0.4354], ["Si", 0.8333, 0.0, 0.4354], ["Si", 0.6667, 0.1667, 0.4354], ["Si", 0.8333, 0.5, 0.4354], ["Si", 0.0, 0.8333, 0.4354], ["Si", 0.0, 0.3333, 0.4354], ["C", 1.0, 0.5, 0.4218], ["C", 0.1667, 0.8333, 0.4218], ["C", 0.0, 0.0, 0.4218], ["C", 0.1667, 0.3333, 0.4218], ["C", 0.3333, 0.6667, 0.4218], ["C", 0.3333, 0.1667, 0.4218], ["C", 0.5, 0.5, 0.4218], ["C", 0.6667, 0.8333, 0.4218], ["C", 0.5, 1.0, 0.4218], ["C", 0.6667, 0.3333, 0.4218], ["C", 0.8333, 0.6667, 0.4218], ["C", 0.8333, 0.1667, 0.4218], ["Si", 1.0, 0.5, 0.3802], ["Si", 0.1667, 0.8333, 0.3802], ["Si", 0.0, 0.0, 0.3802], ["Si", 0.1667, 0.3333, 0.3802], ["Si", 0.3333, 0.6667, 0.3802], ["Si", 0.3333, 0.1667, 0.3802], ["Si", 0.5, 0.5, 0.3802], ["Si", 0.6667, 0.8333, 0.3802], ["Si", 0.5, 1.0, 0.3802], ["Si", 0.6667, 0.3333, 0.3802], ["Si", 0.8333, 0.6667, 0.3802], ["Si", 0.8333, 0.1667, 0.3802], ["C", 0.1667, 0.6667, 0.3664], ["C", 0.3333, 0.0, 0.3664], ["C", 0.1667, 0.1667, 0.3664], ["C", 0.3333, 0.5, 0.3664], ["C", 0.5, 0.8333, 0.3664], ["C", 0.5, 0.3333, 0.3664], ["C", 0.6667, 0.6667, 0.3664], ["C", 0.8333, 0.0, 0.3664], ["C", 0.6667, 0.1667, 0.3664], ["C", 0.8333, 0.5, 0.3664], ["C", 0.0, 0.8333, 0.3664], ["C", 0.0, 0.3333, 0.3664], ["H", 0.1667, 0.6667, 0.3429], ["H", 0.3333, 0.0, 0.3429], ["H", 0.1667, 0.1667, 0.3429], ["H", 0.3333, 0.5, 0.3429], ["H", 0.5, 0.8333, 0.3429], ["H", 0.5, 0.3333, 0.3429], ["H", 0.6667, 0.6667, 0.3429], ["H", 0.8333, 0.0, 0.3429], ["H", 0.6667, 0.1667, 0.3429], ["H", 0.8333, 0.5, 0.3429], ["H", 0.0, 0.8333, 0.3429], ["H", 0.0, 0.3333, 0.3429], ["Si", 0.0043, 0.5023, 0.0003], ["Si", 0.1737, 0.8368, 0.9991], ["Si", 0.0059, 0.0117, 0.9952], ["Si", 0.1642, 0.339, 0.0], ["Si", 0.3345, 0.6679, 0.0085], ["Si", 0.3357, 0.1683, 0.9998], ["Si", 0.4976, 0.4982, 0.9988], ["Si", 0.6616, 0.8344, 0.996], ["Si", 0.5023, 0.0077, 0.0019], ["Si", 0.6692, 0.3385, 0.0003], ["Si", 0.8338, 0.667, 0.9983], ["Si", 0.8328, 0.1739, 0.9985], ["C", 0.168, 0.6696, 0.0149], ["C", 0.3335, 0.0022, 0.0146], ["C", 0.1692, 0.172, 0.0129], ["C", 0.3353, 0.5014, 0.0148], ["C", 0.501, 0.8374, 0.0143], ["C", 0.501, 0.3359, 0.0139], ["C", 0.6659, 0.6682, 0.0116], ["C", 0.8325, 0.0021, 0.011], ["C", 0.6683, 0.172, 0.0146], ["C", 0.8367, 0.5043, 0.0137], ["C", 0.0028, 0.8376, 0.0108], ["C", 0.9989, 0.3354, 0.0145], ["Si", 0.1661, 0.6672, 0.0563], ["Si", 0.3328, 0.0006, 0.0555], ["Si", 0.1661, 0.1667, 0.0544], ["Si", 0.3337, 0.4991, 0.0562], ["Si", 0.5014, 0.8347, 0.0561], ["Si", 0.5003, 0.3338, 0.0551], ["Si", 0.6673, 0.6673, 0.0541], ["Si", 0.8336, 0.0002, 0.0534], ["Si", 0.6674, 0.1681, 0.0554], ["Si", 0.8336, 0.5007, 0.055], ["Si", 0.0003, 0.8347, 0.0537], ["Si", 0.9989, 0.3327, 0.0552], ["C", 0.1667, 0.5, 0.0689], ["C", 0.3333, 0.8333, 0.0689], ["C", 0.1667, 1.0, 0.0689], ["C", 0.3333, 0.3333, 0.0689], ["C", 0.5, 0.6667, 0.0689], ["C", 0.5, 0.1667, 0.0689], ["C", 0.6667, 0.5, 0.0689], ["C", 0.8333, 0.8333, 0.0689], ["C", 0.6667, 1.0, 0.0689], ["C", 0.8333, 0.3333, 0.0689], ["C", 0.0, 0.6667, 0.0689], ["C", 0.0, 0.1667, 0.0689], ["Si", 0.1667, 0.5, 0.1105], ["Si", 0.3333, 0.8333, 0.1105], ["Si", 0.1667, 1.0, 0.1105], ["Si", 0.3333, 0.3333, 0.1105], ["Si", 0.5, 0.6667, 0.1105], ["Si", 0.5, 0.1667, 0.1105], ["Si", 0.6667, 0.5, 0.1105], ["Si", 0.8333, 0.8333, 0.1105], ["Si", 0.6667, 1.0, 0.1105], ["Si", 0.8333, 0.3333, 0.1105], ["Si", 0.0, 0.6667, 0.1105], ["Si", 0.0, 0.1667, 0.1105], ["C", 0.1667, 0.6667, 0.1243], ["C", 0.3333, 0.0, 0.1243], ["C", 0.1667, 0.1667, 0.1243], ["C", 0.3333, 0.5, 0.1243], ["C", 0.5, 0.8333, 0.1243], ["C", 0.5, 0.3333, 0.1243], ["C", 0.6667, 0.6667, 0.1243], ["C", 0.8333, 0.0, 0.1243], ["C", 0.6667, 0.1667, 0.1243], ["C", 0.8333, 0.5, 0.1243], ["C", 0.0, 0.8333, 0.1243], ["C", 0.0, 0.3333, 0.1243], ["Si", 0.1667, 0.6667, 0.1657], ["Si", 0.3333, 0.0, 0.1657], ["Si", 0.1667, 0.1667, 0.1657], ["Si", 0.3333, 0.5, 0.1657], ["Si", 0.5, 0.8333, 0.1657], ["Si", 0.5, 0.3333, 0.1657], ["Si", 0.6667, 0.6667, 0.1657], ["Si", 0.8333, 0.0, 0.1657], ["Si", 0.6667, 0.1667, 0.1657], ["Si", 0.8333, 0.5, 0.1657], ["Si", 0.0, 0.8333, 0.1657], ["Si", 0.0, 0.3333, 0.1657], ["C", 1.0, 0.5, 0.1794], ["C", 0.1667, 0.8333, 0.1794], ["C", 0.0, 0.0, 0.1794], ["C", 0.1667, 0.3333, 0.1794], ["C", 0.3333, 0.6667, 0.1794], ["C", 0.3333, 0.1667, 0.1794], ["C", 0.5, 0.5, 0.1794], ["C", 0.6667, 0.8333, 0.1794], ["C", 0.5, 1.0, 0.1794], ["C", 0.6667, 0.3333, 0.1794], ["C", 0.8333, 0.6667, 0.1794], ["C", 0.8333, 0.1667, 0.1794], ["Si", 1.0, 0.5, 0.2209], ["Si", 0.1667, 0.8333, 0.2209], ["Si", 0.0, 0.0, 0.2209], ["Si", 0.1667, 0.3333, 0.2209], ["Si", 0.3333, 0.6667, 0.2209], ["Si", 0.3333, 0.1667, 0.2209], ["Si", 0.5, 0.5, 0.2209], ["Si", 0.6667, 0.8333, 0.2209], ["Si", 0.5, 1.0, 0.2209], ["Si", 0.6667, 0.3333, 0.2209], ["Si", 0.8333, 0.6667, 0.2209], ["Si", 0.8333, 0.1667, 0.2209], ["C", 0.1667, 0.6667, 0.2348], ["C", 0.3333, 0.0, 0.2348], ["C", 0.1667, 0.1667, 0.2348], ["C", 0.3333, 0.5, 0.2348], ["C", 0.5, 0.8333, 0.2348], ["C", 0.5, 0.3333, 0.2348], ["C", 0.6667, 0.6667, 0.2348], ["C", 0.8333, 0.0, 0.2348], ["C", 0.6667, 0.1667, 0.2348], ["C", 0.8333, 0.5, 0.2348], ["C", 0.0, 0.8333, 0.2348], ["C", 0.0, 0.3333, 0.2348], ["H", 0.1667, 0.6667, 0.2582], ["H", 0.3333, 0.0, 0.2582], ["H", 0.1667, 0.1667, 0.2582], ["H", 0.3333, 0.5, 0.2582], ["H", 0.5, 0.8333, 0.2582], ["H", 0.5, 0.3333, 0.2582], ["H", 0.6667, 0.6667, 0.2582], ["H", 0.8333, 0.0, 0.2582], ["H", 0.6667, 0.1667, 0.2582], ["H", 0.8333, 0.5, 0.2582], ["H", 0.0, 0.8333, 0.2582], ["H", 0.0, 0.3333, 0.2582], ["Y", 0.8518, 0.3296, 0.7376], ["N", 0.6262, 0.8253, 0.9592], ["Y", 0.2738, 0.2911, 0.9366], ["O", 0.4283, 0.9605, 0.9101], ["Y", 0.332, 0.0931, 0.8248], ["O", 0.8187, 0.822, 0.9138], ["N", 0.4945, 0.2622, 0.7909], ["O", 0.0554, 0.5045, 0.7203], ["O", 0.9884, 0.9805, 0.6358], ["O", 0.6745, 0.346, 0.9645], ["O", 0.8312, 0.6553, 0.9614], ["O", 0.9713, 0.1942, 0.7471], ["O", 0.1423, 0.1357, 0.795], ["O", 0.7848, 0.894, 0.6951], ["O", 0.3451, 0.5754, 0.8086], ["Y", 0.3226, 0.069, 0.6826], ["Y", 0.6823, 0.483, 0.6684], ["O", 0.1716, 0.3642, 0.9655], ["O", 0.1501, 0.1273, 0.6916], ["Y", 0.7912, 0.5102, 0.7967], ["N", 0.3121, 0.5877, 0.6824], ["Y", 0.6115, 0.6469, 0.9302], ["Y", 0.9432, 0.0992, 0.6677], ["O", 0.4514, 0.2979, 0.909], ["N", 0.9834, 0.9122, 0.8482], ["Y", 0.0094, 0.7153, 0.8569], ["O", 0.7798, 0.9946, 0.7922], ["O", 0.027, 0.5451, 0.6375], ["O", 0.6489, 0.1108, 0.7462], ["Y", 0.2307, 0.7151, 0.8012], ["Y", 0.1469, 0.1318, 0.741], ["Y", 0.5123, 0.3187, 0.7388], ["Y", 0.3258, 0.367, 0.6685], ["Y", 0.0752, 0.1705, 0.8652], ["Y", 0.3171, 0.5681, 0.7314], ["N", 0.3249, 0.3692, 0.748], ["N", 0.5631, 0.1404, 0.846], ["O", 0.5556, 0.792, 0.8463], ["O", 0.0232, 0.5176, 0.9654], ["O", 0.5976, 0.5806, 0.8787], ["O", 0.3279, 0.0787, 0.7336], ["Y", 0.8278, 0.0244, 0.9352], ["Y", 0.9446, 0.8774, 0.7973], ["O", 0.553, 0.5399, 0.7044], ["O", 0.2522, 0.833, 0.845], ["Y", 0.6512, 0.1472, 0.6657], ["O", 0.1907, 0.828, 0.9635], ["N", 0.8405, 0.0783, 0.8843], ["O", 0.215, 0.3494, 0.8936], ["Y", 0.5794, 0.3664, 0.8694], ["Y", 0.7286, 0.6741, 0.7351], ["Y", 0.015, 0.8348, 0.9368], ["Y", 0.6203, 0.1439, 0.7961], ["O", 0.9408, 0.8915, 0.7475], ["O", 0.3493, 0.2868, 0.8447], ["O", 0.4424, 0.9153, 0.7925], ["Y", 0.767, 0.8469, 0.8691], ["N", 0.6886, 0.3293, 0.6388], ["Y", 0.8082, 0.2551, 0.8642], ["O", 0.6596, 0.8455, 0.6361], ["O", 0.1703, 0.8499, 0.6364], ["O", 0.5548, 0.7751, 0.7454], ["Y", 0.7704, 0.9899, 0.7371], ["O", 0.535, 0.2597, 0.6921], ["N", 0.02, 0.0288, 0.9576], ["O", 0.8582, 0.2296, 0.6931], ["O", 0.2483, 0.7202, 0.7529], ["O", 0.8461, 0.3238, 0.7888], ["O", 0.8307, 0.6646, 0.6366], ["Y", 0.0544, 0.4392, 0.6731], ["O", 0.82, 0.1496, 0.6361], ["O", 0.4768, 0.9835, 0.6362], ["N", 0.5149, 0.5182, 0.642], ["Y", 0.9893, 0.8171, 0.6662], ["N", 0.1325, 0.3182, 0.643], ["Y", 0.3935, 0.8024, 0.9425], ["Y", 0.5686, 0.7148, 0.6733], ["O", 0.3476, 0.1668, 0.9642], ["O", 0.9905, 0.6672, 0.9043], ["Y", 0.5231, 0.1728, 0.9336], ["Y", 0.5698, 0.7769, 0.7975], ["Y", 0.0374, 0.6918, 0.7339], ["O", 0.4766, 0.4837, 0.9632], ["O", 0.5012, 0.0075, 0.9666], ["Y", 0.3525, 0.3707, 0.7964], ["O", 0.8276, 0.1886, 0.9633], ["N", 0.764, 0.4849, 0.7468], ["O", 0.0132, 0.2966, 0.8394], ["O", 0.3321, 0.1803, 0.6398], ["Y", 0.422, 0.936, 0.7396], ["Y", 0.4663, 0.92, 0.8662], ["Y", 0.9695, 0.2116, 0.7953], ["O", 0.811, 0.487, 0.8466], ["Y", 0.3849, 0.5441, 0.8693], ["O", 0.4332, 0.6812, 0.9074], ["Y", 0.8647, 0.4771, 0.9348], ["Y", 0.3061, 0.7826, 0.6618], ["N", 0.0173, 0.7096, 0.7967], ["O", 0.1688, 0.8271, 0.6947], ["O", 0.8653, 0.6583, 0.6985], ["O", 0.4673, 0.9472, 0.6922], ["O", 0.7123, 0.6811, 0.7905], ["O", 0.7233, 0.3149, 0.9022]]}, "structure_after_r2scan": {"lattice_angstrom": [[9.228, 5.328, 0.0], [-9.228, 5.328, 0.0], [0.0, 0.0, 45.586]], "sites_fractional": [["Si", 0.0023, 0.5054, 0.6025], ["Si", 0.1674, 0.8413, 0.6008], ["Si", 0.9967, 0.9946, 0.6], ["Si", 0.1543, 0.3253, 0.6057], ["Si", 0.3332, 0.6639, 0.5924], ["Si", 0.3341, 0.1727, 0.6027], ["Si", 0.5066, 0.5031, 0.6046], ["Si", 0.6652, 0.8336, 0.6015], ["Si", 0.4924, 0.9995, 0.6007], ["Si", 0.6723, 0.3309, 0.6028], ["Si", 0.832, 0.6651, 0.6011], ["Si", 0.829, 0.1623, 0.6004], ["C", 0.1686, 0.6715, 0.5874], ["C", 0.3314, 0.0049, 0.5871], ["C", 0.1641, 0.1666, 0.5886], ["C", 0.3303, 0.4941, 0.59], ["C", 0.4984, 0.8341, 0.5868], ["C", 0.5031, 0.3357, 0.5888], ["C", 0.6666, 0.6682, 0.5878], ["C", 0.8319, 0.9979, 0.5867], ["C", 0.6626, 0.1612, 0.587], ["C", 0.8357, 0.5014, 0.5876], ["C", 0.9987, 0.8303, 0.5866], ["C", 0.9971, 0.3348, 0.5888], ["Si", 0.1662, 0.6677, 0.5451], ["Si", 0.3331, 0.002, 0.546], ["Si", 0.1661, 0.167, 0.5469], ["Si", 0.3326, 0.4974, 0.5462], ["Si", 0.5006, 0.8343, 0.545], ["Si", 0.5012, 0.334, 0.5472], ["Si", 0.6671, 0.6665, 0.5465], ["Si", 0.8331, 0.9992, 0.5459], ["Si", 0.6655, 0.1659, 0.5461], ["Si", 0.8334, 0.4996, 0.5465], ["Si", 0.9997, 0.8328, 0.5457], ["Si", 0.9991, 0.3332, 0.5469], ["C", 0.1667, 0.5, 0.5322], ["C", 0.3333, 0.8333, 0.5322], ["C", 0.1667, 1.0, 0.5322], ["C", 0.3333, 0.3333, 0.5322], ["C", 0.5, 0.6667, 0.5322], ["C", 0.5, 0.1667, 0.5322], ["C", 0.6667, 0.5, 0.5322], ["C", 0.8333, 0.8333, 0.5322], ["C", 0.6667, 1.0, 0.5322], ["C", 0.8333, 0.3333, 0.5322], ["C", 0.0, 0.6667, 0.5322], ["C", 0.0, 0.1667, 0.5322], ["Si", 0.1667, 0.5, 0.4907], ["Si", 0.3333, 0.8333, 0.4907], ["Si", 0.1667, 1.0, 0.4907], ["Si", 0.3333, 0.3333, 0.4907], ["Si", 0.5, 0.6667, 0.4907], ["Si", 0.5, 0.1667, 0.4907], ["Si", 0.6667, 0.5, 0.4907], ["Si", 0.8333, 0.8333, 0.4907], ["Si", 0.6667, 1.0, 0.4907], ["Si", 0.8333, 0.3333, 0.4907], ["Si", 0.0, 0.6667, 0.4907], ["Si", 0.0, 0.1667, 0.4907], ["C", 0.1667, 0.6667, 0.4768], ["C", 0.3333, 0.0, 0.4768], ["C", 0.1667, 0.1667, 0.4768], ["C", 0.3333, 0.5, 0.4768], ["C", 0.5, 0.8333, 0.4768], ["C", 0.5, 0.3333, 0.4768], ["C", 0.6667, 0.6667, 0.4768], ["C", 0.8333, 0.0, 0.4768], ["C", 0.6667, 0.1667, 0.4768], ["C", 0.8333, 0.5, 0.4768], ["C", 0.0, 0.8333, 0.4768], ["C", 0.0, 0.3333, 0.4768], ["Si", 0.1667, 0.6667, 0.4354], ["Si", 0.3333, 0.0, 0.4354], ["Si", 0.1667, 0.1667, 0.4354], ["Si", 0.3333, 0.5, 0.4354], ["Si", 0.5, 0.8333, 0.4354], ["Si", 0.5, 0.3333, 0.4354], ["Si", 0.6667, 0.6667, 0.4354], ["Si", 0.8333, 0.0, 0.4354], ["Si", 0.6667, 0.1667, 0.4354], ["Si", 0.8333, 0.5, 0.4354], ["Si", 0.0, 0.8333, 0.4354], ["Si", 0.0, 0.3333, 0.4354], ["C", 1.0, 0.5, 0.4218], ["C", 0.1667, 0.8333, 0.4218], ["C", 0.0, 0.0, 0.4218], ["C", 0.1667, 0.3333, 0.4218], ["C", 0.3333, 0.6667, 0.4218], ["C", 0.3333, 0.1667, 0.4218], ["C", 0.5, 0.5, 0.4218], ["C", 0.6667, 0.8333, 0.4218], ["C", 0.5, 1.0, 0.4218], ["C", 0.6667, 0.3333, 0.4218], ["C", 0.8333, 0.6667, 0.4218], ["C", 0.8333, 0.1667, 0.4218], ["Si", 1.0, 0.5, 0.3802], ["Si", 0.1667, 0.8333, 0.3802], ["Si", 0.0, 0.0, 0.3802], ["Si", 0.1667, 0.3333, 0.3802], ["Si", 0.3333, 0.6667, 0.3802], ["Si", 0.3333, 0.1667, 0.3802], ["Si", 0.5, 0.5, 0.3802], ["Si", 0.6667, 0.8333, 0.3802], ["Si", 0.5, 1.0, 0.3802], ["Si", 0.6667, 0.3333, 0.3802], ["Si", 0.8333, 0.6667, 0.3802], ["Si", 0.8333, 0.1667, 0.3802], ["C", 0.1667, 0.6667, 0.3664], ["C", 0.3333, 0.0, 0.3664], ["C", 0.1667, 0.1667, 0.3664], ["C", 0.3333, 0.5, 0.3664], ["C", 0.5, 0.8333, 0.3664], ["C", 0.5, 0.3333, 0.3664], ["C", 0.6667, 0.6667, 0.3664], ["C", 0.8333, 0.0, 0.3664], ["C", 0.6667, 0.1667, 0.3664], ["C", 0.8333, 0.5, 0.3664], ["C", 0.0, 0.8333, 0.3664], ["C", 0.0, 0.3333, 0.3664], ["H", 0.1667, 0.6667, 0.3429], ["H", 0.3333, 0.0, 0.3429], ["H", 0.1667, 0.1667, 0.3429], ["H", 0.3333, 0.5, 0.3429], ["H", 0.5, 0.8333, 0.3429], ["H", 0.5, 0.3333, 0.3429], ["H", 0.6667, 0.6667, 0.3429], ["H", 0.8333, 0.0, 0.3429], ["H", 0.6667, 0.1667, 0.3429], ["H", 0.8333, 0.5, 0.3429], ["H", 0.0, 0.8333, 0.3429], ["H", 0.0, 0.3333, 0.3429], ["Si", 0.0042, 0.499, 0.0006], ["Si", 0.1742, 0.8336, 0.9989], ["Si", 0.0059, 0.0071, 0.995], ["Si", 0.1636, 0.3355, 0.0001], ["Si", 0.3336, 0.6641, 0.0102], ["Si", 0.3363, 0.1642, 0.0], ["Si", 0.4964, 0.493, 0.9995], ["Si", 0.6613, 0.8299, 0.9963], ["Si", 0.5014, 0.0033, 0.0016], ["Si", 0.6678, 0.3337, 0.0], ["Si", 0.8325, 0.6618, 0.9985], ["Si", 0.8326, 0.1701, 0.998], ["C", 0.1678, 0.6668, 0.0151], ["C", 0.3335, 0.9986, 0.0146], ["C", 0.1692, 0.1686, 0.0127], ["C", 0.3342, 0.498, 0.0149], ["C", 0.5007, 0.8338, 0.0142], ["C", 0.501, 0.3319, 0.0141], ["C", 0.6655, 0.6643, 0.0117], ["C", 0.8327, 0.9991, 0.0107], ["C", 0.6678, 0.1681, 0.0141], ["C", 0.8356, 0.5, 0.0136], ["C", 0.0023, 0.8335, 0.0105], ["C", 0.9983, 0.3319, 0.0144], ["Si", 0.1659, 0.6668, 0.0566], ["Si", 0.3329, 0.0002, 0.0554], ["Si", 0.1661, 0.1662, 0.0543], ["Si", 0.3335, 0.4986, 0.0565], ["Si", 0.5011, 0.8342, 0.0563], ["Si", 0.5005, 0.3331, 0.0551], ["Si", 0.6673, 0.6665, 0.0541], ["Si", 0.8338, 0.9996, 0.0534], ["Si", 0.6672, 0.1676, 0.0551], ["Si", 0.8332, 0.4995, 0.0549], ["Si", 0.0004, 0.8342, 0.0536], ["Si", 0.9985, 0.3318, 0.0551], ["C", 0.1667, 0.5, 0.0689], ["C", 0.3333, 0.8333, 0.0689], ["C", 0.1667, 1.0, 0.0689], ["C", 0.3333, 0.3333, 0.0689], ["C", 0.5, 0.6667, 0.0689], ["C", 0.5, 0.1667, 0.0689], ["C", 0.6667, 0.5, 0.0689], ["C", 0.8333, 0.8333, 0.0689], ["C", 0.6667, 1.0, 0.0689], ["C", 0.8333, 0.3333, 0.0689], ["C", 0.0, 0.6667, 0.0689], ["C", 0.0, 0.1667, 0.0689], ["Si", 0.1667, 0.5, 0.1105], ["Si", 0.3333, 0.8333, 0.1105], ["Si", 0.1667, 1.0, 0.1105], ["Si", 0.3333, 0.3333, 0.1105], ["Si", 0.5, 0.6667, 0.1105], ["Si", 0.5, 0.1667, 0.1105], ["Si", 0.6667, 0.5, 0.1105], ["Si", 0.8333, 0.8333, 0.1105], ["Si", 0.6667, 1.0, 0.1105], ["Si", 0.8333, 0.3333, 0.1105], ["Si", 0.0, 0.6667, 0.1105], ["Si", 0.0, 0.1667, 0.1105], ["C", 0.1667, 0.6667, 0.1243], ["C", 0.3333, 0.0, 0.1243], ["C", 0.1667, 0.1667, 0.1243], ["C", 0.3333, 0.5, 0.1243], ["C", 0.5, 0.8333, 0.1243], ["C", 0.5, 0.3333, 0.1243], ["C", 0.6667, 0.6667, 0.1243], ["C", 0.8333, 0.0, 0.1243], ["C", 0.6667, 0.1667, 0.1243], ["C", 0.8333, 0.5, 0.1243], ["C", 0.0, 0.8333, 0.1243], ["C", 0.0, 0.3333, 0.1243], ["Si", 0.1667, 0.6667, 0.1657], ["Si", 0.3333, 0.0, 0.1657], ["Si", 0.1667, 0.1667, 0.1657], ["Si", 0.3333, 0.5, 0.1657], ["Si", 0.5, 0.8333, 0.1657], ["Si", 0.5, 0.3333, 0.1657], ["Si", 0.6667, 0.6667, 0.1657], ["Si", 0.8333, 0.0, 0.1657], ["Si", 0.6667, 0.1667, 0.1657], ["Si", 0.8333, 0.5, 0.1657], ["Si", 0.0, 0.8333, 0.1657], ["Si", 0.0, 0.3333, 0.1657], ["C", 1.0, 0.5, 0.1794], ["C", 0.1667, 0.8333, 0.1794], ["C", 0.0, 0.0, 0.1794], ["C", 0.1667, 0.3333, 0.1794], ["C", 0.3333, 0.6667, 0.1794], ["C", 0.3333, 0.1667, 0.1794], ["C", 0.5, 0.5, 0.1794], ["C", 0.6667, 0.8333, 0.1794], ["C", 0.5, 1.0, 0.1794], ["C", 0.6667, 0.3333, 0.1794], ["C", 0.8333, 0.6667, 0.1794], ["C", 0.8333, 0.1667, 0.1794], ["Si", 1.0, 0.5, 0.2209], ["Si", 0.1667, 0.8333, 0.2209], ["Si", 0.0, 0.0, 0.2209], ["Si", 0.1667, 0.3333, 0.2209], ["Si", 0.3333, 0.6667, 0.2209], ["Si", 0.3333, 0.1667, 0.2209], ["Si", 0.5, 0.5, 0.2209], ["Si", 0.6667, 0.8333, 0.2209], ["Si", 0.5, 1.0, 0.2209], ["Si", 0.6667, 0.3333, 0.2209], ["Si", 0.8333, 0.6667, 0.2209], ["Si", 0.8333, 0.1667, 0.2209], ["C", 0.1667, 0.6667, 0.2348], ["C", 0.3333, 0.0, 0.2348], ["C", 0.1667, 0.1667, 0.2348], ["C", 0.3333, 0.5, 0.2348], ["C", 0.5, 0.8333, 0.2348], ["C", 0.5, 0.3333, 0.2348], ["C", 0.6667, 0.6667, 0.2348], ["C", 0.8333, 0.0, 0.2348], ["C", 0.6667, 0.1667, 0.2348], ["C", 0.8333, 0.5, 0.2348], ["C", 0.0, 0.8333, 0.2348], ["C", 0.0, 0.3333, 0.2348], ["H", 0.1667, 0.6667, 0.2582], ["H", 0.3333, 0.0, 0.2582], ["H", 0.1667, 0.1667, 0.2582], ["H", 0.3333, 0.5, 0.2582], ["H", 0.5, 0.8333, 0.2582], ["H", 0.5, 0.3333, 0.2582], ["H", 0.6667, 0.6667, 0.2582], ["H", 0.8333, 0.0, 0.2582], ["H", 0.6667, 0.1667, 0.2582], ["H", 0.8333, 0.5, 0.2582], ["H", 0.0, 0.8333, 0.2582], ["H", 0.0, 0.3333, 0.2582], ["Y", 0.8543, 0.3058, 0.7378], ["N", 0.6266, 0.8179, 0.9593], ["Y", 0.2643, 0.273, 0.9378], ["O", 0.4324, 0.9428, 0.909], ["Y", 0.3419, 0.0888, 0.8263], ["O", 0.8195, 0.8116, 0.914], ["N", 0.4838, 0.2262, 0.7893], ["O", 0.0604, 0.4817, 0.7226], ["O", 0.9845, 0.9697, 0.6354], ["O", 0.6715, 0.3375, 0.964], ["O", 0.8272, 0.646, 0.9615], ["O", 0.9737, 0.1689, 0.747], ["O", 0.1448, 0.1163, 0.7953], ["O", 0.8006, 0.8803, 0.6938], ["O", 0.3354, 0.5521, 0.7945], ["Y", 0.3198, 0.0552, 0.6776], ["Y", 0.6854, 0.4755, 0.6673], ["O", 0.1716, 0.3595, 0.9655], ["O", 0.1427, 0.0936, 0.6903], ["Y", 0.7961, 0.4875, 0.7961], ["N", 0.3084, 0.572, 0.6833], ["Y", 0.6156, 0.6348, 0.9327], ["Y", 0.9493, 0.0935, 0.6669], ["O", 0.4433, 0.2803, 0.908], ["N", 0.9737, 0.8831, 0.8485], ["Y", 0.0113, 0.6951, 0.8575], ["O", 0.7829, 0.9651, 0.7919], ["O", 0.0421, 0.5457, 0.6376], ["O", 0.6505, 0.087, 0.745], ["Y", 0.2359, 0.6996, 0.7992], ["Y", 0.1491, 0.1037, 0.7396], ["Y", 0.512, 0.2886, 0.7373], ["Y", 0.3338, 0.367, 0.6687], ["Y", 0.0553, 0.1362, 0.8663], ["Y", 0.312, 0.5441, 0.7335], ["N", 0.3271, 0.3397, 0.7449], ["N", 0.5624, 0.1202, 0.8452], ["O", 0.5308, 0.741, 0.8457], ["O", 0.0257, 0.5167, 0.9658], ["O", 0.6071, 0.5649, 0.882], ["O", 0.3299, 0.0534, 0.7308], ["Y", 0.8228, 0.0111, 0.935], ["Y", 0.9433, 0.8517, 0.7969], ["O", 0.5591, 0.5267, 0.7029], ["O", 0.2521, 0.8141, 0.8439], ["Y", 0.6552, 0.1356, 0.6652], ["O", 0.192, 0.8225, 0.9633], ["N", 0.8229, 0.0486, 0.8827], ["O", 0.1979, 0.3148, 0.8942], ["Y", 0.5896, 0.3561, 0.8704], ["Y", 0.7289, 0.6457, 0.735], ["Y", 0.0111, 0.8214, 0.937], ["Y", 0.6152, 0.1164, 0.7944], ["O", 0.9405, 0.8677, 0.7474], ["O", 0.3745, 0.2993, 0.8436], ["O", 0.4532, 0.8864, 0.7912], ["Y", 0.7549, 0.8137, 0.8692], ["N", 0.6962, 0.3222, 0.6387], ["Y", 0.8032, 0.2337, 0.8631], ["O", 0.6447, 0.8368, 0.6366], ["O", 0.172, 0.85, 0.6371], ["O", 0.565, 0.7496, 0.7441], ["Y", 0.7752, 0.9653, 0.7365], ["O", 0.5322, 0.2367, 0.6903], ["N", 0.0188, 0.0201, 0.9572], ["O", 0.8608, 0.2178, 0.6929], ["O", 0.2529, 0.7106, 0.7512], ["O", 0.8435, 0.2955, 0.7893], ["O", 0.8334, 0.6618, 0.6372], ["Y", 0.0547, 0.4299, 0.6735], ["O", 0.8224, 0.1418, 0.6358], ["O", 0.4685, 0.9816, 0.6366], ["N", 0.5168, 0.5134, 0.6419], ["Y", 0.988, 0.8116, 0.6682], ["N", 0.1338, 0.3111, 0.6434], ["Y", 0.3935, 0.7908, 0.9423], ["Y", 0.5727, 0.7173, 0.6759], ["O", 0.3486, 0.1582, 0.9644], ["O", 0.9886, 0.6508, 0.9046], ["Y", 0.5199, 0.1594, 0.9335], ["Y", 0.568, 0.7499, 0.7955], ["Y", 0.0408, 0.6722, 0.7345], ["O", 0.4727, 0.4728, 0.964], ["O", 0.5, 0.9974, 0.9663], ["Y", 0.3512, 0.3476, 0.7935], ["O", 0.8286, 0.1823, 0.9625], ["N", 0.7611, 0.4563, 0.7467], ["O", 0.0079, 0.2682, 0.8396], ["O", 0.3328, 0.1808, 0.6387], ["Y", 0.4263, 0.9143, 0.7352], ["Y", 0.4659, 0.8958, 0.865], ["Y", 0.9681, 0.1837, 0.7951], ["O", 0.8167, 0.4691, 0.8467], ["Y", 0.3844, 0.5073, 0.873], ["O", 0.4276, 0.6515, 0.9099], ["Y", 0.8643, 0.459, 0.9352], ["Y", 0.303, 0.7644, 0.6615], ["N", 0.0177, 0.6859, 0.7933], ["O", 0.1806, 0.8109, 0.694], ["O", 0.8729, 0.6382, 0.6986], ["O", 0.4933, 0.903, 0.6903], ["O", 0.7125, 0.6527, 0.7908], ["O", 0.7214, 0.2956, 0.9021]]}, "definitions": "The barrier for holes is the channel's valence edge less the insulator's, and that for electrons is the insulator's conduction edge less the channel's. By our own rule, the glass's valence edge passes over one filled level for every 20 anions, which in oxides usually puts it 0.2 to 0.7 eV under the highest, and with nitrogen can put it further. Its conduction edge passes over up to as many empty levels that are spread over fewer than ten atoms.", "run_times": ["r²SCAN and HSE06 on the channel's crystal (8 atoms): 8 s on 16 vCPUs (Intel Xeon).", "melt, quench and vibrations of the glass with PET-MAD, 6 runs (97 atoms): 2,168 to 2,797 s each on 4 vCPUs (AMD EPYC).", "r²SCAN relaxation of the glass in the DFT code, 6 runs (97 atoms): 116 to 589 s each on 16 vCPUs (AMD EPYC, Intel Xeon).", "levels of the glass in the DFT code, once with HSE06 and twice with dielectric-dependent PBE0, 6 runs (97 atoms): 223 to 347 s each on 16 vCPUs (AMD EPYC).", "melt and quench of the insulator on the channel with PET-MAD, 10 runs (271 atoms): 733 to 3,732 s each on 16 vCPUs (AMD EPYC, Intel Xeon).", "r²SCAN relaxation of the stack in the DFT code, 10 runs (367 atoms): 246 to 896 s each on 16 vCPUs (Intel Xeon)."]}